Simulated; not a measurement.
{"formula": "ThCoGe", "space_group": "Cmcm", "property": "optical response and colour of a metal", "method": {"name": "r²SCAN", "program": "dft", "known_error": "In our tests on 21 metals, its reflectance near 633 nm missed the measured one by 4 percentage points in the median, but by 19 to 28 in copper, TiN and AuAl₂, and in an earlier test by 38 in VN."}, "notes": ["The spectrum is that of independent particles, without local fields or spin–orbit coupling. The free electrons' damping isn't calculated, but taken as 0.1 eV. The transitions between bands are smeared by 0.1 eV, and their lifetimes, which would smooth peaks and dips, are left out.", "A reflectance is a flat surface's at normal incidence, and the colour is that of its mirror reflection in daylight. They and ε are means over polarisations. The film is free-standing and has that mean ε, and the sunlight is AM1.5G. The sphere is far smaller than the wavelength, and a value for a range is a mean over photon energy.", "These are the figures of the magnetic order that is given, and can change much with that order. The plasma energy and colour can be far off if the moments are false.", "The lowest plasmon is taken as the first energy at which ε₁ rises through zero with an ε₂ under 2, or under 5 if that zero is sharp. The strongest peak of energy loss can lie far higher. Over 8 eV ε₁ often grazes zero, so the plasmon can be many eV wide, and another zero could have counted. Its energy hasn't been tested against measurement.", "The remaining notes are on the crystal's structure and ground state.", "r²SCAN puts the magnetic metals Cr, Fe and Co too low in energy beside many of their compounds, so one that has been made can seem unstable, most of all where that element is among its competing phases.", "r²SCAN can give a metal moments that are too large, or that the real one lacks, and can choose the wrong order."], "caution": "The crystal's structure or ground state is in some doubt; see the notes after the results.", "values": {"unscreened_plasma_energy_of_free_electrons_eV": 2.79, "least_unscreened_plasma_energy_over_polarisations_eV": 2.61, "polarisation_of_plasmon_and_onset": "along a", "lowest_plasmon_eV": 15.43, "interband_onset_eV": null, "reflectance_percent": {"450 nm": 45, "550 nm": 46, "633 nm": 44, "650 nm": 46}, "permittivity_at_633_nm": {"ε1": 1.9, "ε2": 13}, "interband_ε2": {"0.5 eV": 50, "0.75 eV": 48, "1 eV": 47, "1.25 eV": 32, "1.5 eV": 21, "2 eV": 13, "3 eV": 15, "5 eV": 8.8}, "colour_CIELAB": {"L*": 73, "a*": -1, "b*": 0, "C*": 1}, "sunlight_absorbed_by_an_opaque_piece_percent": 45, "daylight_through_a_10_nm_film_percent": 31, "width_of_hyperbolic_range_eV": 0.0, "absorption_of_a_small_sphere_in_water_um2_per_um3": {"400 to 700 nm": 16, "700 to 1350 nm": 6.0}, "mean_interband_ε2_from_800_to_2500_nm": 39}, "structure": {"cell": {"a": 4.056, "b": 7.346, "c": 8.03}, "sites": [["Th", "4a", 0, 0, 0], ["Co", "4c", 0, 0.3505, 0.25], ["Ge", "4c", 0, 0.6754, 0.25]], "relaxed_in": "r²SCAN", "starting_structure": "a calculated one, made by putting other elements into a structure from the Materials Project or the Crystallography Open Database and relaxing it with the learned potential PET-OMat"}, "ground_state": {"method": "r²SCAN", "program": "dft", "energy_above_hull_meV_per_atom": 39, "magnetic_order": "ferromagnetic"}, "notes_on_the_results": {"notes": ["The free electrons' plasma energy is 2.79 eV (3.0 along a, 2.6 along b and 2.8 along c). The plasmon is given for light polarised along a, where the crystal conducts best. That polarisation's ε₁ first rises through zero at 0.58 eV, but with an ε₂ of 57 that is too damped to count as a plasmon. The lowest zero that is sharp, or has little loss, is the plasmon at 15.43 eV.", "For light polarised along a, the ε₂ of the transitions between bands is already over 1 at 0.3 eV, the lowest energy that is looked at, so no onset is given. A clear window, in which it stays under 1 just above the plasmon, is looked for only where the plasmon lies under 5 eV.", "At 633 nm, by axis, ε is 3.1 + 11i along a, 6.5 + 11i along b and −3.9 + 15i along c. Depending on the polarisation, it reflects 40% along a, 38% along b and 55% along c, a contrast of 17 points.", "The absorption of a small sphere of it in water has no strong, clear peak between 0.5 and 5 eV, but rises to 50 μm² per μm³ by 5 eV. The sphere's plasmon needs ε₁ near −3.5 and a small ε₂.", "From 3.06 eV to 4.27 eV, ε₁ is negative for one polarisation and positive for another, and that is the widest of several such stretches. But to count as hyperbolic it has to be larger in size than ε₂ in both, and no such range is 0.05 eV wide. Within that stretch it comes nearest at 3.77 eV, where ε is −3.2 + 11i along a, −1.6 + 11i along b and 3.1 + 11i along c.", "The remaining notes are on the crystal's structure and ground state.", "The crystal lies 39 meV per atom above another structure of this formula, one built by analogy with a form of CeCoGe, in space group P4/nmm."]}, "run_times": {"this_property": ["r²SCAN single point with independent-particle optics (6 atoms, 768 k-points, 192-point k-mesh for the optics, 114 bands, k·p interpolation between the k-points, spin-polarised): 4.7 min on 4 vCPUs (Intel Xeon)."]}}